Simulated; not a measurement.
{"formula": "RbTlTcBr6", "space_group": "C2/c", "property": "relaxed structure and formation energy", "method": {"name": "r²SCAN+rVV10", "program": "our DFT code"}, "notes": ["The values with spin–orbit coupling rest on a further run, with no atom moved and the spins started along c. All the others leave it out. In our tests on six compounds, our DFT code and VASP differed by 0.01 eV per atom on average in the coupling's effect on the formation energy.", "The hull is built from a list of measured and predicted phases of these elements, in the same method. Most of those were relaxed by a learned potential and then loosely by DFT, which in a few left the potential's cell as it was.", "In our tests the cohesive energies of 22 transition metals missed by 0.4 eV per atom on average, and a compound carries its elements' errors in proportion.", "Without spin–orbit coupling, which lowers free atoms of Tl, Pb, Bi and Po, the cohesive energy is too high.", "The density takes Tc's mass number as 98.", "A label such as Br1 counts that element's sites, in the structure's order.", "The formation energy is relative to bcc Rb, hcp Tl, hcp Tc and solid Br₂.", "Our list of phases has no other structure of this formula, so none was compared.", "Technetium has no stable isotope, so this crystal is radioactive.", "Its gap is called direct or indirect in the zone of the magnetic cell, which is twice as large as the crystal's primitive cell and folds its bands.", "Without a U, the gap in r²SCAN+rVV10 of a compound with moments on an open d shell can be several times too narrow.", "r²SCAN+rVV10 can choose the wrong magnetic order, or give one to a crystal that really has none."], "structure": {"cell": {"a": 7.505, "b": 14.271, "c": 12.023, "beta": 91.87}, "sites": [["Rb", "4a", 0, 0, 0], ["Tl", "4e", 0, 0.3509, 0.25], ["Tc", "4e", 0, 0.6761, 0.25], ["Br", "8f", 0.1157, 0.4493, 0.6241], ["Br", "8f", 0.1235, 0.2008, 0.6239], ["Br", "8f", 0.2113, 0.1779, 0.137]], "relaxed_in": "r²SCAN+rVV10", "before_relaxation": {"source": "a calculated one from the Alexandria database", "space_group": "P-31c", "cell": {"a": 7.965, "c": 13.125}, "sites": [["Rb", "2b", 0, 0, 0], ["Tl", "2c", "1/3", "2/3", 0.25], ["Tc", "2d", "2/3", "1/3", 0.25], ["Br", "12i", 0.0723, 0.4096, 0.6372]]}}, "values": {"formation_energy_eV_per_atom": -0.959, "energy_above_hull_meV_per_atom": 105, "cohesive_energy_eV_per_atom": 3.04, "band_gap_eV": 1.68, "gap_is_direct": false, "least_direct_gap_eV": 1.71, "density_g_per_cm3": 4.48, "volume_Å3_per_atom": 35.75, "magnetic_order": "antiferromagnetic", "kind_of_order_is_decided_in_this_method": true, "net_moment_μB_per_formula_unit": 0.0, "formation_energy_with_spin_orbit_eV_per_atom": -0.938, "band_gap_with_spin_orbit_eV": 1.61, "dimensions_of_bonding": 3, "is_polar": false, "nearest_neighbours_Å": {"Tc–Br": 2.52, "Tl–Br": 3.25, "Rb–Br": 3.35}, "neighbours": {"Rb": "6 Br (2 at 3.35, 2 at 3.37 and 2 at 3.39 Å) [RbBr₆ octahedron, angles 72 to 108°]", "Tl": "6 Br (4 at 3.25 and 2 at 3.36 Å)", "Tc": "6 Br at 2.52 Å [TcBr₆ octahedron]", "Br1": "1 Tc at 2.52 Å, 1 Tl at 3.36 Å and 1 Rb at 3.37 Å", "Br2": "1 Tc at 2.52 Å, 1 Tl at 3.25 Å and 1 Rb at 3.35 Å", "Br3": "1 Tc at 2.52 Å, 1 Tl at 3.25 Å and 1 Rb at 3.39 Å"}, "lowest_mixture_of_other_formulas": [{"formula": "Rb2TcBr6", "space_group": "Fm-3m", "share_of_atoms": 0.5, "formation_energy_eV_per_atom": -1.314, "structure_is_by_analogy": true}, {"formula": "Tl2TcBr6", "space_group": "Fm-3m", "share_of_atoms": 0.5, "formation_energy_eV_per_atom": -0.815, "structure_is_from": "OQMD"}], "energy_above_that_mixture_meV_per_atom": 105}, "notes_on_the_results": {"notes": ["DFT reaches this structure both by itself and after a learned potential has taken the relaxation's first steps. No distortion of lower symmetry was looked for, except any that an order of spins or orbitals brings, so the crystal may be unstable against one.", "The crystal's relaxation began in space group P-31c with 18 atoms in the primitive cell, and didn't keep that symmetry.", "Through its 6 Br, Tl shares edges with 3 Tc. Through its 6 Br, Tc shares edges with 3 Tl. That count leaves out Rb."], "on_the_method": {"known_error": "On compounds with a large volume per atom in our tests, it missed measured formation enthalpies by 0.06 eV per atom and volumes by 1.7% on average. Its competing phases and elements may have used any of our builds. Put on one zero, their energies agreed within 0.13 meV per atom in nine of ten, but about one magnetic run in fifty ended in another state."}}, "run_times": {"relaxation_and_ground_state": ["The learned potential PET-MAD, first guess at the structure, which DFT may not use (18 atoms): 19 s on 4 vCPUs (AMD EPYC).", "Our DFT code, r²SCAN+rVV10 single point, 5 runs (18 atoms, 18 k-points): from 17 s (spin-polarised) to 35 s (spin-polarised, light settings) on 4 vCPUs (Intel Xeon), summing to 1.9 min.", "Our DFT code, r²SCAN+rVV10 single point, 10 runs (spin-polarised, light settings): from 8 s (18 atoms, 32 k-points) to 39 s (36 atoms, 16 k-points) on 16 vCPUs (Intel Xeon), summing to 4.0 min.", "Our DFT code, r²SCAN+rVV10 relaxation, 7 runs (spin-polarised): from 11 s (18 atoms, 12 k-points, 2 steps) to 2.9 min (36 atoms, 48 k-points, 8 steps) on 16 vCPUs (Intel Xeon), summing to 6.8 min.", "Our DFT code, r²SCAN+rVV10 single point with band energies, 4 runs (36 atoms, spin-polarised): from 75 s (6 k-points, bands at 16 k-points) to 5.8 min (48 k-points, bands at 69 k-points) on 16 vCPUs (Intel Xeon), summing to 14 min.", "Our DFT code, r²SCAN+rVV10+SOC single point with band energies (36 atoms, 6 k-points, bands at 16 k-points): 97 s on 16 vCPUs (Intel Xeon).", "Together these used 7.2 vCPU-hours."]}}